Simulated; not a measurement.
{"formula": "CsCo2PdBr8", "space_group": "R-3", "property": "magnetic ground state among collinear orders", "method": {"name": "r²SCAN+U+rVV10 (U = 2.3 eV on Co)", "program": "dft", "known_error": "On oxides and halides with a U in our tests, it told rightly whether a magnet has a net moment or is an antiferromagnet in 158 of 184, missed measured ordered moments by 0.3 μB on average, and gave an order to 10 of 11 that really have none. Its competing phases and elements may have used any of our builds. Put on one zero, their energies agreed within 0.13 meV per atom in nine of ten, but about one magnetic run in fifty ended in another state."}, "notes": ["The moments are spins alone, and a site's is that within a sphere whose radius is about 0.4 of its atom's shortest bond.", "A label such as Br1 counts that element's sites, in the structure's order."], "caution": "Some of these results are doubtful; see the notes after them.", "values": {"magnetic_order": "ferrimagnetic", "kind_of_order_is_decided_in_this_method": true, "net_moment_μB_per_formula_unit": 5.0, "magnetisation_T": 0.17, "site_moments_μB": {"Co": 2.54, "Pd": -0.47, "Br1": 0.06, "Br2": [0.02, -0.07]}, "list_of_orders_from_another_structure_or_filling": [{"order": "the ground state's order (spins opposed in all of the Co–Pd pairs at 4.32 Å and none of the Co–Co pairs at 6.47 Å)", "energy_meV_per_magnetic_atom": -25}, {"order": "spins opposed in all of the Co–Pd pairs at 4.32 Å and all of the Co–Co pairs at 6.47 Å", "energy_meV_per_magnetic_atom": -24}, {"order": "spins opposed in half of the Co–Pd pairs at 4.32 Å and all of the Co–Co pairs at 6.47 Å (0.6 μB on Pd)", "energy_meV_per_magnetic_atom": -13.2}, {"order": "parallel spins (0.6 μB on Pd)", "energy_meV_per_magnetic_atom": 0}]}, "structure": {"cell": {"a": 6.537, "c": 28.587}, "sites": [["Cs", "3a", 0, 0, 0], ["Co", "6c", 0, 0, 0.2418], ["Pd", "3b", 0, 0, 0.5], ["Br", "6c", 0, 0, 0.3239], ["Br", "18f", -0.0234, 0.307, 0.4476]], "relaxed_in": "r²SCAN+U+rVV10 (U = 2.3 eV on Co)", "starting_structure": "a calculated one from the Alexandria database"}, "ground_state": {"method": "r²SCAN+U+rVV10", "program": "dft", "energy_above_hull_meV_per_atom": 84}, "notes_on_the_results": {"notes": ["By their coarse meshes of k-points, the list's energies can be several meV off.", "The runs in the list of orders had another structure, spin state or filling of the orbitals than the ground state, so their energies don't measure the coupling of its spins.", "Spins are opposed in all of the Co–Pd pairs at 4.34 Å and in none of the Co–Co pairs at 5.72 Å.", "This is the lowest state found from 20 collinear starts. The list's distances and energies, per Co or Pd atom, are from rougher runs with fewer k-points, on the structure to which parallel spins first relaxed. With the two compared states relaxed and with the full k-points, this state lies 26 meV per Co or Pd atom below parallel spins. The list leaves out further states, from −12.1 up.", "Parallel spins gain 26 meV per Co or Pd atom on leaving the crystal's symmetry, under which the electrons share a degenerate level's orbitals equally. That comes from filling some of those orbitals rather than others, together with the distortion, and mostly from the filling if the atoms hardly move. The comparison of the orders allows for it.", "A distortion to a lower symmetry strains the crystal by up to 3.0% and shifts atoms by up to 0.07 Å, which is averaged out in the structure that is given. Before that averaging, Pd has 6 Br (4 at 2.50 and 2 at 2.71 Å); Co has 4 Br (1 at 2.35, 1 at 2.40 and 2 at 2.44 Å).", "The electrons with a U may settle in several states, and this is the lowest that a search found in this cell.", "The crystal has moments on Pd, which has no U, and in our tests on such compounds so narrow a gap in r²SCAN+U+rVV10 was typically a seventh of HSE06's."]}}